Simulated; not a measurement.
{"formula": "AuInAs2", "space_group": "P2/m", "property": "Bader charges", "method": {"name": "r²SCAN, with Bader's analysis of the density", "program": "our DFT code", "known_error": "In our tests on over 100 crystals, our DFT code's and VASP's mean charges of an element differed by 0.01 e in the median, and by about 0.3 e at most, in perchlorates, where our DFT code's match a calculation with all the electrons."}, "notes": ["A Bader charge is not an oxidation state: in a salt it's usually smaller, and in an alloy it also counts how the atoms share the space.", "Our own script averages the atoms' charges, and gives any maximum of the density on a bond between two like atoms of a non-metal or metalloid to those atoms.", "Electrons between the atoms, as in an electride, count as an atom's unless the density has a maximum there.", "The values leave out spin–orbit coupling."], "values": {"mean_charges_e": {"Au": -0.39, "In": 0.7, "As": -0.16}, "mean_basin_volumes_Å3": {"Au": 23.2, "In": 22.0, "As": 22.2}}, "structure": {"cell": {"a": 4.654, "b": 3.933, "c": 5.102, "beta": 106.16}, "sites": [["Au", "1a", 0, 0, 0], ["In", "1g", 0.5, 0, 0.5], ["As", "2n", 0.2629, 0.5, 0.8226]], "relaxed_in": "r²SCAN", "starting_structure": "a calculated one from the Alexandria database"}, "ground_state": {"method": "r²SCAN", "program": "our DFT code", "energy_above_hull_meV_per_atom": 132, "magnetic_order": "none"}, "notes_on_the_results": {"notes": ["The remaining notes are on the crystal's structure and ground state.", "Another structure of this formula, one from Alexandria in space group C2/m, lies 78 meV per atom below the crystal."]}, "run_times": {"this_property": ["Our DFT code, r²SCAN single point with Bader charges (4 atoms, 2,340 k-points): 23 s on 16 vCPUs (Intel Xeon)."]}}